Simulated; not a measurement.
{"formula": "Y2Te4O11", "space_group": "C2/c", "property": "band gap under pressure", "method": {"name": "r²SCAN, from cells of slightly less and more volume with the shape and atoms relaxed, at 0 K", "program": "dft", "known_error": "In our tests of r²SCAN on nine mostly stiff crystals without moments, the gap's dE/d ln V was on average 1.0 eV from the measured one and its dE/dP 7 meV per GPa, though a soft crystal's error per GPa can be many times that."}, "notes": ["The slopes leave out spin–orbit coupling, which can change them.", "The remaining notes are on the crystal's structure and ground state.", "The gap in r²SCAN is typically 20 to 30% too narrow, by our tests."], "caution": "Some of these results are doubtful; see the notes after them.", "values": {"gap_slope_with_pressure_meV_per_GPa": null, "gap_slope_with_log_volume_eV": null, "least_direct_gap_slope_with_log_volume_eV": null, "hydrostatic_bulk_modulus_GPa": 55.6}, "structure": {"cell": {"a": 12.41, "b": 5.129, "c": 16.137, "beta": 105.62}, "sites": [["Y", "8f", 0.1188, 0.2487, 0.0367], ["Te", "8f", 0.121, 0.2206, 0.6985], ["Te", "8f", 0.1287, 0.2194, 0.3744], ["O", "4e", 0, 0.652, 0.25], ["O", "8f", 0.0242, 0.0813, 0.5959], ["O", "8f", 0.0707, 0.3906, 0.4553], ["O", "8f", 0.1464, 0.4444, 0.1671], ["O", "8f", 0.2075, 0.0448, 0.9465], ["O", "8f", 0.2468, 0.0642, 0.6263]], "relaxed_in": "r²SCAN", "starting_structure": "a calculated one from the Materials Project"}, "ground_state": {"method": "r²SCAN", "program": "dft", "energy_above_hull_meV_per_atom": 0, "band_gap_eV": 3.82, "band_gap_with_spin_orbit_eV": 3.79, "magnetic_order": "none"}, "notes_on_the_results": {"notes": ["With 2% less and more volume (steps of 0.02 in ln V), and the shape and atoms relaxed, the pressure changes by +1.22 and −1.01 GPa, which is a bulk modulus of 55.6 GPa. Each 1% of volume changes a by 0.18%, b by 0.20% and c by 0.48%, and the angles too.", "The r²SCAN gap changes by −23 meV when squeezed and by +14 meV when stretched. Those make no single slope. The squeezed side alone gives a dE/d ln V of 1.17 eV and the stretched side 0.69, and neither counts as a result.", "The least direct gap changes by −44 meV when squeezed and by +30 meV when stretched. Those make no single slope. The squeezed side alone gives a dE/d ln V of 2.19 eV and the stretched side 1.48, and neither counts as a result."]}, "run_times": {"this_property": ["r²SCAN relaxation in a fixed cell, 7 runs (34 atoms, 108 k-points): from 47 s (4 steps) to 2.0 min (6 steps) on 16 vCPUs (AMD EPYC), summing to 8.0 min.", "r²SCAN single point with band energies, 3 runs (34 atoms, 25 k-points, bands at 29 k-points): 12 to 17 s each on 16 vCPUs (AMD EPYC), summing to 44 s.", "Together these used 2.3 vCPU-hours."]}}